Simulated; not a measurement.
{"formula": "KBeVTe3", "space_group": "P2_1/m", "property": "band gap", "method": {"name": "HSE06, without phonons or spin–orbit coupling", "program": "dft", "known_error": "In our tests on 44 magnetic insulators of 3d metals, HSE06 missed the measured gap, mostly an edge of absorption, by 0.7 eV on average, and was usually too wide."}, "notes": ["The least direct gap is taken within one spin.", "HSE06 can open a false gap in a magnetic chalcogenide, pnictide or intermetallic compound of V, Cr, Fe, Co or Ni that is really a metal, or make a real gap far too wide: in one of our tests three times the measured one.", "HSE06 with spin–orbit coupling isn't set up here for magnets.", "Spin–orbit coupling, which is left out, may change this gap.", "Coordinates of k are in the reciprocal axes of the conventional cell.", "The remaining notes are on the crystal's structure and ground state.", "r²SCAN+rVV10 can choose the wrong magnetic order, or give one to a crystal that really has none."], "caution": "The crystal's structure or ground state is in some doubt; see the notes after the results.", "structure": {"cell": {"a": 9.393, "b": 4.025, "c": 9.726, "beta": 112.5}, "sites": [["K", "2e", 0.1878, 0.25, 0.2334], ["Be", "2e", 0.0784, 0.25, 0.5939], ["V", "2e", 0.6412, 0.25, 0.1238], ["Te", "2e", 0.1422, 0.25, 0.8578], ["Te", "2e", 0.5361, 0.25, 0.8285], ["Te", "2e", 0.7916, 0.25, 0.4565]], "relaxed_in": "r²SCAN+rVV10", "starting_structure": "a calculated one from the Alexandria database"}, "values": {"band_gap_eV": 0.17, "gap_type": "between opposite spins", "valence_top_at": "Γ", "conduction_bottom_at": "zone-boundary point k = (0.5, 0, 0)", "least_direct_gap_eV": 0.37, "least_direct_gap_at": "zone-boundary point k = (0.5, 0, 0)", "band_gap_with_spin_orbit_eV": null}, "ground_state": {"method": "r²SCAN+rVV10", "program": "dft", "energy_above_hull_meV_per_atom": 21, "band_gap_eV": 0.35, "band_gap_with_spin_orbit_eV": 0.16, "magnetic_order": "ferromagnetic", "kind_of_order_is_decided_in_this_method": false}, "notes_on_the_results": {"notes": ["The valence top is in the minority spin, and the conduction bottom in the other.", "The remaining notes are on the crystal's structure and ground state.", "The magnetic order is undecided, since the lowest states are too close to rank with confidence.", "The gap depends on the order: in r²SCAN+rVV10 and on the same k-points, another state, with opposed spins and no net moment, has a gap that is 0.06 eV wider."]}, "run_times": {"this_property": ["HSE06 single point with band energies, 2 runs (12 atoms, 30 k-points, bands at 8 k-points, spin-polarised): 34 to 57 s each on 16 vCPUs (AMD EPYC).", "PBEsol+U single point, 3 runs (12 atoms, 12 k-points, spin-polarised): 16 to 45 s each on 4 vCPUs (Intel Xeon), summing to 1.7 min.", "PBEsol+U search for the lowest filling of the orbitals (12 atoms, 12 k-points, spin-polarised, light settings): 3.5 min on 4 vCPUs (Intel Xeon).", "PBEsol+U single point (12 atoms, 12 k-points, spin-polarised): 13 s on 4 vCPUs (Intel Xeon).", "Together these used 46 vCPU-minutes."]}}